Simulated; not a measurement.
{"formula": "La6NiOs2Br3", "space_group": "C2/m", "property": "optical response and colour of a metal", "method": {"name": "r²SCAN+rVV10", "program": "dft", "known_error": "In our tests on 21 metals, its reflectance near 633 nm missed the measured one by 4 percentage points in the median, but by 19 to 28 in copper, TiN and AuAl₂, and in an earlier test by 38 in VN."}, "notes": ["The spectrum is that of independent particles, without local fields or spin–orbit coupling. The free electrons' damping isn't calculated, but taken as 0.1 eV. The transitions between bands are smeared by 0.1 eV, and their lifetimes, which would smooth peaks and dips, are left out.", "A reflectance is a flat surface's at normal incidence, and the colour is that of its mirror reflection in daylight. They and ε are means over polarisations. The film is free-standing and has that mean ε, and the sunlight is AM1.5G. The sphere is far smaller than the wavelength, and a value for a range is a mean over photon energy.", "r²SCAN+rVV10 misplaces the f levels of La, so the transitions from or to them are unreliable.", "The lowest plasmon is taken as the first energy at which ε₁ rises through zero with an ε₂ under 2, or under 5 if that zero is sharp. The strongest peak of energy loss can lie far higher. Over 8 eV ε₁ often grazes zero, so the plasmon can be many eV wide, and another zero could have counted. Its energy hasn't been tested against measurement."], "structure": {"cell": {"a": 7.144, "b": 12.377, "c": 8.186, "beta": 106.95}, "sites": [["La", "4i", 0.2726, 0, 0.8021], ["La", "8j", 0.2349, 0.1691, 0.1974], ["Ni", "2a", 0, 0, 0], ["Os", "4g", 0, 0.3335, 0], ["Br", "2d", 0, 0.5, 0.5], ["Br", "4h", 0, 0.1679, 0.5]], "relaxed_in": "r²SCAN+rVV10", "starting_structure": "a calculated one from the Alexandria database"}, "values": {"unscreened_plasma_energy_of_free_electrons_eV": 2.48, "least_unscreened_plasma_energy_over_polarisations_eV": 0.79, "polarisation_of_plasmon_and_onset": "in the direction in which the crystal conducts best", "lowest_plasmon_eV": 10.78, "interband_onset_eV": null, "reflectance_percent": {"450 nm": 38, "550 nm": 38, "633 nm": 35, "650 nm": 35}, "permittivity_at_633_nm": {"ε1": 8.5, "ε2": 9.4}, "interband_ε2": {"0.5 eV": 22, "0.75 eV": 22, "1 eV": 12, "1.25 eV": 6.2, "1.5 eV": 7.8, "2 eV": 9.2, "3 eV": 13, "5 eV": 5.1}, "colour_CIELAB": {"L*": 67, "a*": -3, "b*": -1, "C*": 3}, "sunlight_absorbed_by_an_opaque_piece_percent": 59, "daylight_through_a_10_nm_film_percent": 38, "width_of_hyperbolic_range_eV": 0.03, "absorption_of_a_small_sphere_in_water_um2_per_um3": {"400 to 700 nm": 12, "700 to 1350 nm": 7.7}, "mean_interband_ε2_from_800_to_2500_nm": 13}, "ground_state": {"method": "r²SCAN+rVV10", "program": "dft", "energy_above_hull_meV_per_atom": 0, "magnetic_order": "none"}, "notes_on_the_results": {"notes": ["The free electrons' plasma energy is 2.48 eV (3.0 along a, 3.0 along b and 0.8 perpendicular to the ab plane). The plasmon is given for light polarised in the direction in which the crystal conducts best. That polarisation's ε₁ first rises through zero at 1.26 eV, but with an ε₂ of 7.9 that is too damped to count as a plasmon. The lowest zero that is sharp, or has little loss, is the plasmon at 10.78 eV.", "Up to 8 eV, the mean ε₂ of the transitions between bands has local peaks of 13 at 3.2 eV and 6.6 at 6.0 eV. For light polarised in the direction in which the crystal conducts best, the ε₂ of the transitions between bands is already over 1 at 0.3 eV, the lowest energy that is looked at, so no onset is given. A clear window, in which it stays under 1 just above the plasmon, is looked for only where the plasmon lies under 5 eV.", "At 633 nm, depending on the polarisation, the reflectance runs from 32 to 40%, a contrast of 8 points.", "Between 0.5 and 5 eV, a small sphere of it in water absorbs with its most prominent peak at 4.92 eV, where its cross-section for each volume is 92 μm² per μm³ and ε is −1.9 + 4.5i for the polarisation that absorbs most. The sphere's plasmon needs ε₁ near −3.5 and a small ε₂.", "From 0.3 eV, the lowest energy that is looked at, to 1.26 eV, ε₁ is negative for one polarisation and positive for another, and that is the widest of several such stretches. But to count as hyperbolic it has to be larger in size than ε₂ in both, and no such range is 0.05 eV wide. Within that stretch it comes nearest at 0.30 eV, where ε is −72 + 62i along a and 8.2 + 5.0i perpendicular to the ab plane."]}, "run_times": {"this_property": ["r²SCAN+rVV10 single point with independent-particle optics (12 atoms, 180 k-points, 251 bands, k·p interpolation between the k-points): 3.3 min on 16 vCPUs (Intel Xeon)."]}}